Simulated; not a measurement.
{"formula": "AcScIrO6", "space_group": "P312", "property": "relaxed structure and formation energy", "method": {"name": "r²SCAN", "program": "dft", "known_error": "On oxides and halides in our tests, it missed measured formation enthalpies by 0.07 eV per atom and volumes by 1% on average."}, "notes": ["A learned potential took the relaxation's first steps, and DFT finished it. No distortion of lower symmetry was looked for, except any that an order of spins or orbitals brings, so the crystal may be unstable against one.", "The values with spin–orbit coupling rest on a further run, with no atom moved and the spins started along c. All the others leave it out.", "The hull is built from a list of measured and predicted phases of these elements, in the same method. Most of those were relaxed by a learned potential and then loosely by DFT, which in a few left the potential's cell as it was.", "In our tests the cohesive energies of 22 transition metals missed by 0.4 eV per atom on average, and a compound carries its elements' errors in proportion.", "Our list of phases has no other structure of this formula, so none was compared.", "Actinium has no stable isotope, so this crystal is radioactive.", "Its gap is called direct or indirect in the zone of the magnetic cell, which is twice as large as the crystal's primitive cell and folds its bands.", "With spin–orbit coupling a gap in r²SCAN is usually too narrow, so it needn't be nearer the real one than the gap without.", "The magnetic orders were compared without spin–orbit coupling, which is strong on Ir, and can change which is lowest.", "r²SCAN can choose the wrong magnetic order, or give one to a crystal that really has none."], "caution": "Some of these results are doubtful; see the notes after them.", "structure": {"cell": {"a": 5.318, "c": 5.347}, "sites": [["Sc", "1a", 0, 0, 0], ["Ac", "1d", "1/3", "2/3", 0.5], ["Ir", "1e", "2/3", "1/3", 0], ["O", "6l", 0.3565, 0.0488, 0.794]], "relaxed_in": "r²SCAN", "before_relaxation": {"source": "a calculated one from the Alexandria database", "space_group": "P312", "cell": {"a": 5.366, "c": 5.37}, "sites": [["Sc", "1a", 0, 0, 0], ["Ac", "1d", "1/3", "2/3", 0.5], ["Ir", "1e", "2/3", "1/3", 0], ["O", "6l", 0.3551, 0.0461, 0.7925]]}}, "values": {"formation_energy_eV_per_atom": -2.463, "energy_above_hull_meV_per_atom": 9, "cohesive_energy_eV_per_atom": 5.99, "band_gap_eV": 0.96, "gap_is_direct": false, "least_direct_gap_eV": 1.05, "density_g_per_cm3": 7.1, "volume_Å3_per_atom": 14.55, "magnetic_order": "antiferromagnetic", "kind_of_order_is_decided_in_this_method": true, "net_moment_μB_per_formula_unit": 0.0, "formation_energy_with_spin_orbit_eV_per_atom": -2.471, "band_gap_with_spin_orbit_eV": 0.63, "dimensions_of_bonding": 3, "is_polar": false, "nearest_neighbours_Å": {"Ir–O": 1.93, "Sc–O": 2.09, "Ac–O": 2.52}, "neighbours": {"Sc": "6 O at 2.09 Å [ScO₆ octahedron, angles 77 to 95°]", "Ac": "6 O at 2.52 Å [AcO₆ octahedron, angles 85 to 98°]", "Ir": "6 O at 1.93 Å [IrO₆ octahedron, angles 85 to 95°]", "O": "1 Ir at 1.93 Å, 1 Sc at 2.09 Å (Ir–O–Sc 99°) and 1 Ac at 2.52 Å"}, "shortest_distances_of_other_pairs_Å": {"Sc–Ir": 3.07}, "lowest_mixture_of_other_formulas": [{"formula": "Ac2IrO6", "space_group": "P2_1/c", "share_of_atoms": 0.5, "formation_energy_eV_per_atom": -2.481, "structure_is_from": "Alexandria"}, {"formula": "Sc2O3", "space_group": "Ia-3", "share_of_atoms": 0.278, "formation_energy_eV_per_atom": -3.857, "structure_is_from": "the Materials Project"}, {"formula": "IrO2", "space_group": "P4_2/mnm", "share_of_atoms": 0.167, "formation_energy_eV_per_atom": -0.949, "structure_is_from": "the Materials Project"}, {"formula": "O2", "space_group": "C2/m", "share_of_atoms": 0.056, "formation_energy_eV_per_atom": -0.028, "structure_is_from": "the Materials Project"}], "energy_above_that_mixture_meV_per_atom": 9}, "notes_on_the_results": {"notes": ["Through its 6 O, Sc shares edges with 3 Ir, and corners with 6 Ac. Through its 6 O, Ac shares corners with 6 Sc and 6 Ir. Through its 6 O, Ir shares edges with 3 Sc, and corners with 6 Ac.", "The formation energy is relative to hcp Sc (ferromagnetic in r²SCAN, unlike the real metal; the moments lower that metal by about 40 meV per Sc atom), fcc Ac, fcc Ir and O₂ molecules.", "Without a U, the gap in r²SCAN of a compound with moments on an open d shell can be several times too narrow."]}, "run_times": {"relaxation_and_ground_state": ["The learned potential PET-MAD, first guess at the structure, which DFT may not use (9 atoms): 21 s on 4 vCPUs (AMD EPYC).", "r²SCAN single point, 7 runs: from 10 s (9 atoms, 150 k-points, light settings) to 69 s (9 atoms, 384 k-points, spin-polarised) on 4 vCPUs (Intel Xeon), summing to 4.3 min.", "r²SCAN single point, 4 runs (18 atoms, spin-polarised): from 10 s (96 k-points, light settings) to 84 s (192 k-points) on 16 vCPUs, summing to 2.5 min.", "r²SCAN relaxation (9 atoms, 150 k-points, spin-polarised, 5 steps): 39 s on 16 vCPUs (Intel Xeon).", "r²SCAN single point with band energies, 4 runs (18 atoms, spin-polarised): from 17 s (45 k-points, bands at 11 k-points) to 3.7 min (192 k-points, bands at 90 k-points) on 16 vCPUs, summing to 7.3 min.", "r²SCAN+SOC single point with band energies, 2 runs (18 atoms, 45 k-points): 88 s (bands at 11 k-points) and 8.9 min (with a search for the band edges over many further k-points) on 16 vCPUs (AMD EPYC).", "Together these used 5.9 vCPU-hours."]}}